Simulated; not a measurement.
{"formula": "Ni2CoSe4", "space_group": "C2/m", "property": "magnetic moments under pressure", "method": {"name": "r²SCAN, from cells of slightly less and more volume with the shape and atoms relaxed, at 0 K", "program": "dft", "known_error": "In our tests of r²SCAN on three strongly magnetic metals, the net moment's fall with pressure was within 12% of the measured one in two of them, but three times too small in YFe₂, and in 29 crystals whose d ln m/d ln V was 1 or more, another meta-GGA found no magnetic order in half, and typically differed by a factor of two in the rest."}, "notes": ["The remaining notes are on the crystal's structure and ground state.", "Without a U, r²SCAN can turn an insulating sulfide or selenide with moments into a metal, as r²SCAN did GaV₄S₈ in our tests, though most such metals had no gap in HSE06 either.", "r²SCAN can give a metal moments that are too large, or that the real one lacks, and can choose the wrong order."], "caution": "The crystal's structure or ground state is in some doubt; see the notes after the results.", "values": {"log_moment_slope_with_log_volume": 2.57, "hydrostatic_bulk_modulus_GPa": 83.3}, "structure": {"cell": {"a": 11.957, "b": 3.628, "c": 6.164, "beta": 119.15}, "sites": [["Ni", "4i", 0.2649, 0, 0.285], ["Co", "2a", 0, 0, 0], ["Se", "4i", 0.117, 0, 0.4489], ["Se", "4i", 0.3681, 0, 0.0246]], "relaxed_in": "r²SCAN", "starting_structure": "a calculated one from the Materials Cloud three-dimensional crystals database, as copied in the data set Massive Atomic Diversity"}, "ground_state": {"method": "r²SCAN", "program": "dft", "energy_above_hull_meV_per_atom": 69, "magnetic_order": "antiferromagnetic"}, "notes_on_the_results": {"notes": ["With 2% less and more volume (steps of 0.02 in ln V), and the shape and atoms relaxed, in the same magnetic order, the pressure changes by +1.77 and −1.56 GPa, which is a bulk modulus of 83.3 GPa. Each 1% of volume changes a by 0.46%, b by 0.28% and c by 0.31%, and the angles too.", "The integral of the spin density's size, which is 0.46 μB per atom, changes by −5.24% when squeezed and by +5.03% when stretched, so d ln m/d ln V is 2.57.", "The remaining notes are on the crystal's structure and ground state.", "The crystal lies 69 meV per atom above another structure of this formula, one built by analogy with a form of Ni₂CoS₄, in space group Imma.", "In its magnetic order, a distortion strains the crystal by up to 0.4%, which is averaged out in the structure that is given."]}, "run_times": {"this_property": ["r²SCAN relaxation in a fixed cell, 11 runs (14 atoms, 384 k-points, spin-polarised): from 52 s (2 steps) to 2.3 min (5 steps) on 16 vCPUs (AMD EPYC), summing to 16 min."]}}